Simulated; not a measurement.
{"formula": "CaHfO3", "space_group": "I4/mcm", "property": "Bader charges", "method": {"name": "r²SCAN, with Bader's analysis of the density", "program": "our DFT code", "known_error": "In our tests on over 100 crystals, our DFT code's and VASP's mean charges of an element differed by 0.01 e in the median, and by about 0.3 e at most, in perchlorates, where our DFT code's match a calculation with all the electrons."}, "notes": ["A Bader charge is not an oxidation state: in a salt it's usually smaller, and in an alloy it also counts how the atoms share the space.", "Our own script averages the atoms' charges, and gives any maximum of the density on a bond between two like atoms of a non-metal or metalloid to those atoms.", "The values leave out spin–orbit coupling.", "The remaining notes are on the crystal's structure and ground state.", "The gap in r²SCAN is typically 20 to 30% too narrow, by our tests.", "With spin–orbit coupling a gap in r²SCAN is usually too narrow, so it needn't be nearer the real one than the gap without."], "caution": "The crystal's structure or ground state is in some doubt; see the notes after the results.", "values": {"mean_charges_e": {"Ca": 1.63, "Hf": 2.69, "O": -1.44}, "mean_basin_volumes_Å3": {"Ca": 12.6, "Hf": 9.6, "O": 14.2}}, "structure": {"cell": {"a": 5.623, "c": 8.185}, "sites": [["Ca", "4b", 0, 0.5, 0.25], ["Hf", "4c", 0, 0, 0], ["O", "4a", 0, 0, 0.25], ["O", "8h", 0.1758, 0.6758, 0]], "relaxed_in": "r²SCAN", "starting_structure": "a calculated one from the Open Quantum Materials Database"}, "ground_state": {"method": "r²SCAN", "program": "our DFT code", "energy_above_hull_meV_per_atom": 64, "magnetic_order": "none"}, "notes_on_the_results": {"notes": ["The remaining notes are on the crystal's structure and ground state.", "The crystal lies 64 meV per atom above another structure of this formula, one from the Materials Project in space group Pnma."]}, "run_times": {"this_property": ["Our DFT code, r²SCAN single point with Bader charges (10 atoms, 7×7×7 k-mesh): 14 s on 4 vCPUs (AMD EPYC)."]}}